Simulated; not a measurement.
{"formula": "NbMoAs4", "space_group": "Cm", "property": "relaxed structure and formation energy", "method": {"name": "r²SCAN", "program": "dft", "known_error": "On compounds other than oxides and halides in our tests, it missed measured formation enthalpies by 0.06 eV per atom and volumes by 1.6% on average. Its competing phases and elements may have used any of our builds. Put on one zero, their energies agreed within 0.13 meV per atom in nine of ten, but about one magnetic run in fifty ended in another state."}, "notes": ["A learned potential took the relaxation's first steps, and DFT finished it. No distortion of lower symmetry was looked for, except any that an order of spins or orbitals brings, so the crystal may be unstable against one.", "The hull is built from a list of measured and predicted phases of these elements, in the same method. Most of those were relaxed by a learned potential and then loosely by DFT, which in a few left the potential's cell as it was.", "In our tests the cohesive energies of 22 transition metals missed by 0.4 eV per atom on average, and a compound carries its elements' errors in proportion.", "The states at the Fermi level are averaged over about 0.1 eV.", "A label such as As1 counts that element's sites, in the structure's order.", "The formation energy is relative to bcc Nb, bcc Mo and black As (not its usual form).", "Our list of phases has no other structure of this formula, so none was compared."], "structure": {"cell": {"a": 9.215, "b": 3.378, "c": 7.773, "beta": 119.14}, "sites": [["Nb", "2a", 0, 0, 0], ["Mo", "2a", 0.312, 0, 0.397], ["As", "2a", 0.0073, 0, 0.6613], ["As", "2a", 0.2971, 0, 0.7237], ["As", "2a", 0.5615, 0, 0.3057], ["As", "2a", 0.7544, 0, 0.0969]], "relaxed_in": "r²SCAN", "before_relaxation": {"source": "a calculated one from the Open Quantum Materials Database", "space_group": "Cm", "cell": {"a": 9.286, "b": 3.359, "c": 7.826, "beta": 119}, "sites": [["Nb", "2a", 0, 0, 0], ["Mo", "2a", 0.3104, 0, 0.3975], ["As", "2a", 0.0067, 0, 0.6616], ["As", "2a", 0.2969, 0, 0.7241], ["As", "2a", 0.5603, 0, 0.3081], ["As", "2a", 0.7546, 0, 0.0965]]}}, "values": {"formation_energy_eV_per_atom": -0.418, "energy_above_hull_meV_per_atom": 19, "cohesive_energy_eV_per_atom": 4.34, "band_gap_eV": 0.0, "states_at_fermi_level_per_eV_per_atom": 0.49, "unenhanced_sommerfeld_coefficient_mJ_per_K2_per_mol_of_atoms": 1.16, "density_g_per_cm3": 7.68, "volume_Å3_per_atom": 17.61, "magnetic_order": "none", "dimensions_of_bonding": 3, "is_polar": true, "nearest_neighbours_Å": {"As–As": 2.47, "Mo–As": 2.59, "Nb–As": 2.66}, "neighbours": {"Nb": "8 As at 2.66 to 2.74 Å, 1 Mo at 3.02 Å and 2 Nb at 3.38 Å", "Mo": "8 As at 2.59 to 2.72 Å, 1 Nb at 3.02 Å and 2 Mo at 3.38 Å", "As1": "3 As (1 at 2.47 and 2 at 2.79 Å), 2 Mo at 2.59 Å and 1 Nb at 2.67 Å", "As2": "3 As (1 at 2.47 and 2 at 2.79 Å), 1 Mo at 2.61 Å and 2 Nb at 2.66 Å", "As3": "3 Mo (2 at 2.66 and 1 at 2.72 Å), 2 Nb at 2.74 Å and 3 As (1 at 2.93 and 2 at 3.00 Å)", "As4": "3 Nb (2 at 2.68 and 1 at 2.71 Å), 2 Mo at 2.71 Å and 3 As (1 at 2.93 and 2 at 3.00 Å)"}, "lowest_mixture_of_other_formulas": [{"formula": "MoAs2", "space_group": "C2/m", "share_of_atoms": 0.5, "formation_energy_eV_per_atom": -0.267, "structure_is_from": "the Materials Project"}, {"formula": "NbAs2", "space_group": "C2/m", "share_of_atoms": 0.5, "formation_energy_eV_per_atom": -0.608, "structure_is_from": "the Materials Project"}], "energy_above_that_mixture_meV_per_atom": 19}, "notes_on_the_results": {"notes": ["Through its 8 As, Nb shares faces with 2 Nb and 1 Mo, edges with 6 Mo, and corners with 4 Nb. Through its 8 As, Mo shares faces with 1 Nb and 2 Mo, edges with 6 Nb, and corners with 4 Mo.", "No lower state came from starting with parallel or opposed spins. The first, coarse run had moments, which died in the relaxation."]}, "run_times": {"relaxation_and_ground_state": ["The learned potential PET-MAD, first guess at the structure, which DFT may not use (6 atoms): 10 s on 4 vCPUs (Intel Xeon).", "r²SCAN single point, 8 runs (6 atoms): from 10 s (300 k-points, light settings) to 30 s (810 k-points) on 4 vCPUs (AMD EPYC), summing to 2.5 min.", "r²SCAN single point, 4 runs (12 atoms, spin-polarised, light settings): from 15 s (150 k-points) to 27 s (200 k-points) on 16 vCPUs (AMD EPYC), summing to 79 s.", "r²SCAN relaxation, 2 runs (6 atoms, 384 k-points, spin-polarised, 7 steps): 31 to 32 s each on 16 vCPUs (AMD EPYC).", "r²SCAN single point with band energies (6 atoms, 480 k-points, bands at 516 k-points): 14 s on 16 vCPUs (AMD EPYC).", "Together these used 52 vCPU-minutes."]}}